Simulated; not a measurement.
{"formula": "AgZn3InS5", "space_group": "P1", "property": "point defect", "of": {"defect": "Dy on Ag's site", "site": ["Ag", "1a", 0.498, 0.5224, 0.6046]}, "method": {"name": "r²SCAN supercell at one k-point, searched from several starting structures in PBEsol, corrected for its size, and set against HSE06's band edges, with the 4f electrons of Dy held in the core, as many as Dy³⁺ has", "program": "VASP 6.6.1, with our DFT code for the band edges and the permittivity, and pydefect 0.10.1 for the correction", "known_error": "This sort of defect wasn't checked systematically, but donors' levels deeper than 0.1 eV were 0.4 eV from measured ones on average, and anion vacancies' 0.6 eV; any level at which the 4f shell of Dy gains or loses an electron is missing, and so is any charge that needs one; formation energies were 0.5 eV off for Schottky and Frenkel pairs, nearly all in halides, and a like calculation of neutral oxygen vacancies was 0.8 eV off."}, "notes": ["Charges from +2 to 0 were calculated, in a supercell of 80 atoms whose images lie 12.2 Å apart. There, at one mean-value k-point, away from Γ, VASP relaxed twelve defect structures with PBEsol, and then, with r²SCAN, the best at each charge that the defect held. A relaxation stops, often at its first step in the second functional, once it is predicted to gain under 4 meV more in the first or 8 meV in the second, and that gain is counted. One that runs out of steps may have up to 50 meV left. The size correction (after Kumagai and Oba) uses a static permittivity of 8.7 to 9.1 by axis. Of two sites it is on the one that is lowest at a charge of +2, by 0.21 eV in PBEsol. Its other charges were started only there, and on another site its levels may differ.", "The remaining notes are on the crystal's structure and ground state.", "r²SCAN puts Cu's and Ag's filled d levels too high, so such a compound's gap is typically 0.6 to 1.1 eV too narrow, and can close."], "caution": "Some of these results are doubtful; see the notes after them.", "structure": {"cell": {"a": 6.433, "b": 6.788, "c": 10.397, "alpha": 70.84, "beta": 89.95, "gamma": 89.91}, "sites": [["Ag", "1a", 0, 0, 0], ["Ag", "1a", 0.498, 0.5224, 0.6046], ["Zn", "1a", 0.0013, 0.1942, 0.5921], ["Zn", "1a", 0.4951, 0.9396, 0.7926], ["Zn", "1a", 0.4966, 0.3366, 0.0077], ["Zn", "1a", 0.496, 0.1272, 0.4069], ["Zn", "1a", 0.9893, 0.3921, 0.2111], ["Zn", "1a", 0.9945, 0.8012, 0.4052], ["In", "1a", 0.4966, 0.7371, 0.1987], ["In", "1a", 0.9962, 0.603, 0.803], ["S", "1a", 0.3585, 0.8151, 0.3969], ["S", "1a", 0.3602, 0.1768, 0.5982], ["S", "1a", 0.3605, 0.3867, 0.2072], ["S", "1a", 0.3802, 0.6019, 0.8181], ["S", "1a", 0.3932, 0.0177, 0.9891], ["S", "1a", 0.8579, 0.9498, 0.785], ["S", "1a", 0.8591, 0.3456, 0.0143], ["S", "1a", 0.8622, 0.1266, 0.4004], ["S", "1a", 0.8807, 0.7168, 0.2165], ["S", "1a", 0.8926, 0.5239, 0.596]], "relaxed_in": "r²SCAN", "starting_structure": "a calculated one from the Materials Project"}, "values": {"host_band_gap_eV": 2.41, "stable_charges": null, "transition_levels": [{"charges": "+2/+1", "above_valence_band_eV": null, "below_conduction_band_eV": null}, {"charges": "+1/0", "above_valence_band_eV": null, "below_conduction_band_eV": null}], "formation_energy_with_fermi_level_at_valence_band_top_eV": {"+2": -0.81, "+1": null, "0": 3.12}, "formation_energy_with_fermi_level_in_mid_gap_eV": null, "growth_for_these_energies": {"favours_the_defect": "most", "chemical_potentials_from_elements_at_0_K_eV": {"Dy": -4.98, "Ag": 0.0}, "in_equilibrium_with": ["the phases into which the crystal would decompose, in its place", "elemental Ag", "solid AgInS₂ from the Materials Project", "solid Dy₂S₃ from the Materials Project", "solid AgIn₅S₈ from the Materials Project"]}, "unpaired_electrons_outside_4f_shells": {"+2": 0, "+1": 1, "0": 0}}, "ground_state": {"method": "r²SCAN", "program": "our DFT code", "energy_above_hull_meV_per_atom": 15, "magnetic_order": "none"}, "notes_on_the_results": {"notes": ["Aligned by the mean electrostatic potential, HSE06's valence-band top lies 0.48 eV below r²SCAN's, and its conduction-band bottom 0.19 eV above r²SCAN's, whose gap is 1.74 eV with the supercell's settings. Unless it is said below, a deep level stays put while those edges move, so its depth changes by that edge's shift.", "At a charge of +2, it has 5 S at 2.60 to 3.03 Å, where Ag had 4 S at 2.53 to 2.57 Å, and lies 0.5 Å off the site. At a charge of 0, it has 5 S at 2.63 to 2.89 Å, where Ag had 4 S at 2.53 to 2.57 Å, and lies 0.6 Å off the site, and one S atom has moved 0.9 Å towards the defect's site. At a charge of +1 the defect has the localised electron. 38% of its orbital is on one In, with 40% in all on four S and 6% on one Dy, up to 4.5 Å away. The In's 4 bonds to S, of 2.46 to 2.54 Å, lengthen by between 0.12 and 0.19 Å. The In moves 0.19 Å relative to those neighbours.", "These energies put the crystal 15 meV per atom above its competing phases of other formulas, which is within the functional's error, so it is taken as level with them, which narrows the chemical potentials' range or fixes them.", "The following capture's numbers are only for information, and aren't settled, since the energy of one of its two charges isn't. At a charge of +1 the defect can capture a hole from the valence-band top, which frees 1.89 eV. The atoms then move, by 4.8 amu^½ Å in mass-weighted distance, and give 0.73 eV to phonons, so the emission peaks at 1.16 eV. Of that relaxation, 0.10 eV is the correction for the cell's size, mostly for the ions' polarisation beyond it. The motion and its forces are only those within the cell. By the forces that set off that motion, the phonons' mean energy is 28 meV, and so the Huang–Rhys factor is 26. That makes the band 0.33 eV wide at half its height in the cold, and 0.48 eV at 300 K. The two states' parabolas cross 0.47 eV up, which is the classical barrier to capture without light. Any error in HSE06's gap passes into these energies.", "The 4f electrons of Dy are held in the core, so any band edge, level or trapping that they would bring is left out. No run was made at a negative charge, since the search stops where PBEsol shows no level of the defect's own for more electrons, so such a state isn't ruled out.", "At a charge of +1 the electron is loosely trapped. In our tests such ones came out up to 1.1 eV deeper than in HSE06, so that charge's energy and levels aren't settled. That charge may be the lowest in mid-gap, so the energy there isn't settled.", "These numbers aren't settled, and are only for information. The charges that came out stable are +2, +1 and 0. With the Fermi level at the valence-band top, the formation energy came out at 1.08 eV at a charge of +1. A localised carrier's energy is from an orbital of the distorted cell without it, and moves with its band edge from r²SCAN to HSE06. Counted from the valence-band top, the runs put the level (+2/+1) at 1.89 eV and the level (+1/0) at 2.04 eV. In mid-gap the formation energy came out at 1.59 eV.", "With the Fermi level less than 0.41 eV above the valence-band top its energy is below zero, so it would form until it had pushed the Fermi level back.", "Only the nearest neighbours are listed, so longer bonds may be left out. HSE06 often makes so wide a gap too narrow, by a few tenths of an eV or, in the widest, by over 2 eV, so levels may lie further from one edge or both than is given, and one just inside the true gap may be missed. The edges' error also passes into the formation energies of charged states, and of those with a shallow or localised carrier."]}, "run_times": {"this_property": ["Our DFT code, r²SCAN single point (20 atoms, 24 k-points): 15 s on 4 vCPUs (AMD EPYC).", "Our DFT code, HSE06 single point (20 atoms, 24 k-points): 79 s on 32 vCPUs (AMD EPYC).", "Our DFT code, r²SCAN single point with band energies (20 atoms, 54 k-points, bands at 4 k-points): 31 s on 4 vCPUs (AMD EPYC).", "Our DFT code, r²SCAN DFPT Γ-point phonons, permittivity and Born charges with their ground state (20 atoms, 36 k-points, further k-points of its own for the field's response): 11 s on one H100 GPU.", "pydefect, finite-size charge corrections, 17 runs: 2 to 4 s each on 4 vCPUs, summing to 42 s.", "Its runs, timed or not, include those on the perfect crystal, and any on an element, but not those behind its hull of competing phases."]}}